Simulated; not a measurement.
{"title": "The residual resistivity of Ti (hcp) with P on sites of Ti, 3.1 for each 100 of all its sites", "composition, at.%": {"Ti": 96.9, "P": 3.1}, "the perfect crystal": "Ti (hcp), P6_3/mmc (194)", "series": ["The residual resistivity of Ti (hcp) with P on sites of Ti", "The residual resistivity of Ti (hcp) with defects, about 3 for each 100 of all the crystal's sites", "The residual resistivity of metals with P on sites of the host, about 3 for each 100 of all the crystal's sites"], "method": "The Kubo–Greenwood formula, summed by our own script on the levels and velocities of plane-wave PAW DFT in VASP 6.6.1, in r²SCAN, PBEsol and LDA, all on structures that PBEsol relaxed at 400 eV on 2×2×2 k-points. Each method has one self-consistent run on each cell, on 8 other inequivalent k-points, at 400 eV, with a Gaussian smearing of 0.1 eV and the PBE PAW datasets P and Ti_pv. The runs have no spin, and no moments were tried. A periodic cell conducts perfectly by itself, so each one's conductivity, as a mean over directions, was summed with an added scattering rate η of 0.1 to 0.5 eV (a Lorentzian's half width), and fitted to 1/(ρ + aη) + cη. The result is the cells' mean ρ, and the extrapolation is our own. The atoms are at rest, so it leaves out phonons, as well as grain boundaries, surfaces, spin–orbit coupling and localisation beyond the cell.", "structures found by": "Three supercells of different shapes each had 192 Ti sites. In each, 6 random Ti atoms were replaced by P. Each cell was shaken and relaxed on the learned potential PET-MAD, and PBEsol then relaxed its atoms and its cell. The disorder is frozen in, and wasn't annealed. We didn't calculate whether the crystal would hold so much, or would hold it in this form, so a real film may instead have other defects, clusters or a second phase.", "our tests": "We compared about 680 of our results with about 3 defects for each 100 sites, in PBEsol, with the dilute limit by another method and program, which they needn't match exactly. In hosts with ample carriers, about 530 defects with no spin gave a median of 0.99 times that limit, with four fifths between 0.78 and 1.22 times, and all between 0.3 and 2.5. Another 70 weak scatterers, whose limit is under 5 µΩ·cm, gave 0.8 to 2.3 times, and 34 that were run with spin 0.2 to 1.9. In semimetals and other hosts with few carriers, 46 gave 0.1 to 3.3 times. That leaves out the cases that we call unresolved and ten whose guests lay in another place, and no larger amount was compared. The functionals share these errors, so their spread is no bound on them.", "lab check": "This method narrowly passed its lab check on crystals. r²SCAN (or PBEsol, for three with moments) was off by a factor of 1.32 on average, where our limit for passing is 1.35, against the measured residual resistivities of 21 crystals with 2 to 26% of vacancies or solutes. It gave 0.6 to 1.3 times the measured value, but 3.5 times for one nitride whose perfect crystal is unstable. It put in the right order all ten pairs that differ only in amount, and whose measured values differ by over 20%. None had interstitials or exchanged atoms, and none was of NiAl, TiN, Ru, Mo, Rh or Ir.", "doubts": ["Some of these results are doubtful; see the notes after them."], "results": {"r²SCAN": {"the same for the perfect crystal, which should give zero, µΩ·cm": 4.4, "states at the Fermi level, per eV and atom": 0.87, "the perfect crystal's states there": 0.77}}, "the methods' range, as % of their mean": 3, "the resistivity over the number of defects for each 100 of all the sites, µΩ·cm": {"r²SCAN": 25}, "each element's rough share of the states at the Fermi level within the atoms' spheres, in r²SCAN, %": {"Ti": 100, "P": 0}, "the first cell": {"vectors, Å": [[11.547, 0.057, 9.14], [-5.814, -9.957, 9.13], [5.749, -9.958, -9.171]], "atoms, Å": [["P", -0.02, -8.27, 1.13], ["P", 7.18, -8.99, -1.0], ["P", 7.19, -10.9, -3.65], ["P", 5.76, -1.65, 3.41], ["P", 8.64, -3.26, 5.68], ["P", 1.4, -4.2, -1.17], ["Ti", 1.39, -15.79, 1.12], ["Ti", 2.87, -16.67, 3.43], ["Ti", -0.07, -13.28, 1.13], ["Ti", 1.39, -14.16, 3.42], ["Ti", -0.09, -13.3, 5.73], ["Ti", 1.4, -14.09, 7.99], ["Ti", -1.51, -10.8, 5.7], ["Ti", -0.01, -11.6, 7.98], ["Ti", -2.92, -8.3, 5.71], ["Ti", -1.47, -9.14, 7.99], ["Ti", 2.85, -18.27, 1.16], ["Ti", 4.39, -19.14, 3.36], ["Ti", 4.25, -15.79, 5.7], ["Ti", 5.73, -16.55, 7.99], ["Ti", 2.78, -13.23, 1.12], ["Ti", 4.28, -14.09, 3.4], ["Ti", 2.81, -13.25, 5.68], ["Ti", 4.29, -14.09, 7.97], ["Ti", 1.32, -10.68, 1.09], ["Ti", 2.82, -11.57, 3.41], ["Ti", 1.39, -10.75, 5.7], ["Ti", 2.85, -11.57, 7.99], ["Ti", 1.31, -10.79, 10.35], ["Ti", 2.8, -11.59, 12.56], ["Ti", 1.38, -9.07, 3.35], ["Ti", -0.05, -8.29, 5.7], ["Ti", 1.44, -9.1, 7.99], ["Ti", -0.02, -8.21, 10.25], ["Ti", 1.35, -9.18, 12.59], ["Ti", -1.48, -5.79, 5.69], ["Ti", -0.03, -6.58, 7.97], ["Ti", 4.27, -15.7, 1.11], ["Ti", 5.74, -16.58, 3.39], ["Ti", 2.82, -13.26, -3.47], ["Ti", 4.29, -14.0, -1.19], ["Ti", 7.15, -15.75, 5.69], ["Ti", 8.62, -16.59, 7.96], ["Ti", 5.7, -13.16, 1.07], ["Ti", 7.17, -14.05, 3.39], ["Ti", 5.71, -13.26, 5.68], ["Ti", 7.19, -14.06, 7.97], ["Ti", 5.73, -13.28, 10.27], ["Ti", 7.14, -14.04, 12.58], ["Ti", 4.38, -10.81, -3.57], ["Ti", 5.87, -11.32, -1.36], ["Ti", 4.23, -10.76, 1.13], ["Ti", 5.73, -11.58, 3.37], ["Ti", 4.29, -10.74, 5.69], ["Ti", 5.74, -11.6, 7.98], ["Ti", 4.27, -10.75, 10.26], ["Ti", 5.79, -11.56, 12.52], ["Ti", 2.91, -8.31, -3.42], ["Ti", 4.35, -9.05, -1.09], ["Ti", 2.8, -8.23, 1.12], ["Ti", 4.29, -9.06, 3.41], ["Ti", 2.83, -8.26, 5.69], ["Ti", 4.32, -9.06, 7.98], ["Ti", 2.83, -8.29, 10.3], ["Ti", 4.3, -9.14, 12.58], ["Ti", 8.56, -18.3, 5.66], ["Ti", 10.08, -19.11, 7.93], ["Ti", 1.36, -5.92, 1.05], ["Ti", 2.92, -6.56, 3.43], ["Ti", 1.39, -5.78, 5.69], ["Ti", 2.85, -6.59, 7.99], ["Ti", 7.15, -15.7, 1.1], ["Ti", 8.6, -16.58, 3.39], ["Ti", -0.02, -3.5, 1.05], ["Ti", 1.43, -4.24, 3.34], ["Ti", 5.76, -13.22, -3.47], ["Ti", 7.16, -14.06, -1.16], ["Ti", 10.06, -15.75, 10.29], ["Ti", -0.02, -16.71, 3.44], ["Ti", 8.61, -13.23, 5.69], ["Ti", 10.07, -14.1, 7.98], ["Ti", 8.62, -13.24, 10.29], ["Ti", -1.49, -14.15, 3.44], ["Ti", 7.13, -10.66, 1.03], ["Ti", 8.61, -11.56, 3.37], ["Ti", 7.16, -10.76, 5.68], ["Ti", 8.67, -11.54, 7.99], ["Ti", 7.2, -10.75, 10.25], ["Ti", 8.67, -11.56, 12.55], ["Ti", 7.16, -10.71, 14.81], ["Ti", -2.92, -11.68, 7.97], ["Ti", 5.91, -8.58, -3.28], ["Ti", 5.82, -8.22, 1.15], ["Ti", 7.19, -9.1, 3.43], ["Ti", 5.74, -8.22, 5.7], ["Ti", 7.21, -9.08, 8.0], ["Ti", 5.73, -8.25, 10.27], ["Ti", 7.24, -9.06, 12.53], ["Ti", 5.74, -8.27, 14.83], ["Ti", -4.32, -9.14, 8.0], ["Ti", 4.39, -5.91, -3.45], ["Ti", 5.83, -6.66, -1.16], ["Ti", 4.37, -5.79, 1.16], ["Ti", 5.78, -6.51, 3.45], ["Ti", 4.29, -5.7, 5.71], ["Ti", 5.74, -6.52, 7.97], ["Ti", 4.27, -5.75, 10.26], ["Ti", 5.72, -6.57, 12.56], ["Ti", 10.02, -15.75, 5.68], ["Ti", 11.5, -16.58, 7.97], ["Ti", -3.03, -13.36, 5.76], ["Ti", 4.31, -4.15, -1.13], ["Ti", 2.73, -3.43, 1.03], ["Ti", 4.36, -3.98, 3.44], ["Ti", 2.73, -3.25, 5.69], ["Ti", 4.3, -4.0, 7.97], ["Ti", 8.6, -13.15, 1.05], ["Ti", 10.03, -14.05, 3.37], ["Ti", 1.52, -0.82, 1.16], ["Ti", 2.96, -1.63, 3.42], ["Ti", 8.49, -11.29, -1.32], ["Ti", -0.03, -18.3, 1.13], ["Ti", 7.22, -9.23, -5.66], ["Ti", 11.48, -13.25, 5.67], ["Ti", 1.42, -14.1, -1.17], ["Ti", 10.11, -10.78, 1.15], ["Ti", 11.54, -11.56, 3.42], ["Ti", 10.06, -10.71, 5.7], ["Ti", 11.53, -11.61, 7.94], ["Ti", 10.14, -10.66, 10.27], ["Ti", -0.01, -11.68, 3.43], ["Ti", 8.53, -8.56, -3.31], ["Ti", 10.01, -9.05, -1.07], ["Ti", 8.57, -8.3, 1.12], ["Ti", 10.08, -9.05, 3.44], ["Ti", 8.62, -8.25, 5.71], ["Ti", 10.18, -9.01, 8.05], ["Ti", 8.69, -8.26, 10.26], ["Ti", -1.38, -9.07, 3.36], ["Ti", 1.41, -15.79, 5.67], ["Ti", 8.58, -6.67, -1.16], ["Ti", 7.2, -5.65, 1.19], ["Ti", 8.62, -6.64, 3.37], ["Ti", 7.23, -5.65, 5.68], ["Ti", 8.55, -6.58, 7.99], ["Ti", 7.16, -5.78, 10.27], ["Ti", 8.59, -6.56, 12.59], ["Ti", 12.91, -15.72, 5.69], ["Ti", 2.87, -16.59, -1.16], ["Ti", 5.75, -3.23, 1.19], ["Ti", 7.24, -3.94, 3.46], ["Ti", 5.78, -3.23, 5.68], ["Ti", 7.23, -4.02, 7.9], ["Ti", 11.53, -13.25, 1.09], ["Ti", 12.95, -14.06, 3.38], ["Ti", -1.45, -10.87, 10.28], ["Ti", 10.09, -10.84, -3.56], ["Ti", 11.41, -11.5, -1.18], ["Ti", 12.96, -10.69, 5.71], ["Ti", 2.9, -11.53, -1.18], ["Ti", 11.54, -8.27, 1.15], ["Ti", 12.97, -9.06, 3.42], ["Ti", 11.53, -8.2, 5.72], ["Ti", 1.37, -8.98, -1.11], ["Ti", 10.08, -5.8, 1.13], ["Ti", 11.51, -6.52, 3.45], ["Ti", 9.94, -5.71, 5.68], ["Ti", 11.47, -6.49, 8.0], ["Ti", 10.07, -5.92, 10.3], ["Ti", 0.03, -6.7, 3.36], ["Ti", 2.88, -13.24, 10.24], ["Ti", 10.01, -4.02, 3.46], ["Ti", 10.06, -4.09, 7.91], ["Ti", 8.68, -3.36, 10.24], ["Ti", -1.41, -4.14, 3.41], ["Ti", 7.18, -0.94, 5.68], ["Ti", 8.67, -1.69, 7.93], ["Ti", 13.0, -10.79, 1.09], ["Ti", 14.43, -11.57, 3.36], ["Ti", 5.64, -18.23, 5.74], ["Ti", 12.98, -9.14, -1.18], ["Ti", 14.43, -8.29, 1.1], ["Ti", 4.29, -9.11, -5.76], ["Ti", 7.18, -15.73, 10.27], ["Ti", 14.38, -6.59, 3.42], ["Ti", 12.95, -5.72, 5.75], ["Ti", 2.89, -6.47, -1.17], ["Ti", 11.5, -3.35, 5.76], ["Ti", 4.26, -10.92, 14.83], ["Ti", 11.71, -1.71, 8.01], ["Ti", 15.9, -10.82, 1.06], ["Ti", 5.88, -11.68, -5.8]]}, "notes_on_the_results": {"doubts": ["The perfect crystal should give zero, but gives 6.9 µΩ·cm in LDA, as the fit can take low transitions between a crystal's own bands for scattering. This value may be too high by about as much."]}, "run_times": ["relaxations with the learned potential PET-MAD, and not DFT, 4 runs (192 atoms): 19 to 35 s each on 4 vCPUs (AMD EPYC, Intel Xeon).", "PBEsol relaxation, in VASP, 8 runs (192 atoms): 876 to 12,815 s each on 32 vCPUs (AMD EPYC, Intel Xeon).", "r²SCAN single point with optical matrix elements, in VASP, 6 runs (192 atoms): 4,012 to 6,570 s each on 32 vCPUs (AMD EPYC, Intel Xeon).", "PBEsol single point with optical matrix elements, in VASP, 6 runs (192 atoms): 3,166 to 4,604 s each on 32 vCPUs (AMD EPYC, Intel Xeon).", "LDA single point with optical matrix elements, in VASP, 6 runs (192 atoms): 2,720 to 5,162 s each on 32 vCPUs (AMD EPYC, Intel Xeon)."]}